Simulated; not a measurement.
{"material": "amorphous Si₁₆Te₈₄", "family": "chalcogenide glasses", "design": {"Ge": 0, "As": 0, "Sb": 0, "Si": 16, "Ga": 0, "chalcogens": {"Te": 100}}, "nominal_atomic_percent": {"Si": 16, "Te": 84.0}, "method": "A learned potential (a NEP fitted to r²SCAN-D3) cooled 16 melts of about 400 atoms from 1400 K at 0.5 K/ps in LAMMPS. The melts were cooled under 0.1 GPa, which was then released. The densities and neighbours are the potential's, at 300 K, over the 16 that stayed amorphous. The mean coordination counts an atom's neighbours, which lie within 1.18 times the sum of the covalent radii. The neighbours are counted in the same way. The rest are means over small cells, which the potential quenched faster. r²SCAN-D3 in the DFT code relaxed the atoms without spin, in a cell whose volume the potential had set, and HSE06 was run on the result. A gap lies between a cell's highest filled and lowest empty levels at Γ. The gap without tail states leaves about four orbitals per hundred atoms out of each band. The formation energy is from the elements' crystals, with no correction. The quench is many orders of magnitude faster than any real melt's, and the glass has no hydrogen or pores, so a deposited film may be denser or lighter. This composition may crystallise or unmix when it is really melted. In tests r²SCAN-D3 lowered the potential's resting cells by 20 to 75 meV/atom, so the potential's structures are approximate.", "check_against_measurements": {"summary": "This method's density was compared with 44 bulk chalcogenide glasses. It was 5% low on average and 12% low at worst, and a change between any two was off by 4.4% (root mean square). Between like glasses of one series it did no better than keeping the volume of an atom constant. The error follows the composition, for a reason that is unchecked. Ge–As–Se glasses with at most 25% Ge and at least 60% Se were 6 to 10% too light and GeS₂ 12%, while selenides with 33 to 40% Ge were within 2%, glasses with Ga within about 3%, and tellurides 0 to 5% too light. The number density is the same quantity over the known mean mass, so it has the same errors. No deposited film was compared, and nor was any gap, formation energy or coordination number.", "properties": {"density": {"bar": "met", "least_change_taken_as_resolved": "13%"}, "number density": {"bar": "met", "least_change_taken_as_resolved": "13%"}}}, "density_g_per_cm3": {"mean": 5.079, "standard_error": 0.005}, "atoms_per_nm3": {"mean": 27.386, "standard_error": 0.026}, "mean_coordination": {"mean": 2.508, "standard_error": 0.008}, "formation_energy_ev_per_atom": {"mean": 0.064, "standard_error": 0.003}, "r2scan_gap_ev": {"mean": 0.561, "standard_error": 0.065}, "r2scan_gap_without_tail_states_ev": {"mean": 1.042, "standard_error": 0.021}, "hse06_gap_ev": {"mean": 0.814, "standard_error": 0.101}, "hse06_gap_without_tail_states_ev": {"mean": 1.408, "standard_error": 0.029}, "each_glass_density_g_per_cm3": [5.102, 5.097, 5.063, 5.101, 5.106, 5.055, 5.064, 5.075, 5.052, 5.078, 5.07, 5.092, 5.056, 5.08, 5.107, 5.06], "neighbours": {"Si": {"Si": {"number": 0.186, "distance_angstrom": 2.358}, "Te": {"number": 3.814, "distance_angstrom": 2.541}}, "Te": {"Si": {"number": 0.727, "distance_angstrom": 2.541}, "Te": {"number": 1.498, "distance_angstrom": 2.887}}}, "small_cells": {"asked": 6, "relaxed": 6, "with_hse06": 6, "whose_relaxation_ended_early": 0, "with_crystalline_order": 0}, "run_times": ["a learned potential's quench at 0.5 K/ps in LAMMPS, 4 melts to a run, 4 runs (400 atoms): 4,184 to 6,416 s each on 4 vCPUs (AMD EPYC).", "a learned potential's quench of 6 small cells in LAMMPS (81 atoms): 201 s on 4 vCPUs (AMD EPYC).", "r²SCAN-D3 relaxation, 6 runs (81 atoms): 338 to 1,025 s each on 16 vCPUs (AMD EPYC, Intel Xeon).", "r²SCAN-D3 single point, 6 runs (81 atoms): 10 to 18 s each on 16 vCPUs (AMD EPYC, Intel Xeon).", "HSE06 single point, 6 runs (81 atoms): 44 to 83 s each on 16 vCPUs (AMD EPYC, Intel Xeon)."]}